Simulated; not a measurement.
{"series": "A molecule breaks one of a surface atom's bonds (the etchant: HCl; the proton's relay: none; the surface: amorphous Si₂N₂O with 1.7 NH₂, 3.4 OH and 3.4 NH per nm²; the site: 2; the atom's end groups at first: F; the kind of bond: one to the solid; the earlier steps' gas: HF)", "what_changes": "the number of earlier steps on that atom, and where an atom has unlike bonds the one that breaks", "about": "These values are gathered from the members' own records, and the series may have further members that aren't given here. A pair of members is compared in the methods that have both. The methods disagree on it if two put it in opposite orders, each by more than any stated margin, and it's otherwise too close to tell if one is within that margin. Signs are counted likewise. A percentage is null where the mean size is within the margin. Agreement between methods doesn't show that they're right.", "quantities": [{"quantity": "the adsorption energy, in eV", "methods_and_checks": ["Plane-wave PAW DFT on slabs in VASP 6.6.1, with no zero-point terms. A learned potential proposed the structures, r²SCAN+rVV10 converged them, and any other method is a single point on those. Where 17 saddles from the same search were set against experiments, mostly for small molecules on silicon and metals, r²SCAN+rVV10's energy from the gas was off by 0.38 eV on average (70% of their mean size), and too low in 16. Against seven measured activation energies of eliminations from silanes, halodisilanes and germanes in the gas, r²SCAN+rVV10 with zero-point terms was off by 0.18 eV on average (8%), and missed our mark on the changes between like reactions (0.28 eV off, or about 100% of their mean size). On those molecules ωB97M-V (7%) and CCSD(T) (5%) met our marks. The highest step of one atom's removal didn't predict the measured activation energies of eight whole etches of Si and SiO₂, and missed our mark. Three of those, all by halogens or their atoms, had a stage for which no path to a stable product was found, and the other five were off by 0.8 eV on average (about 80%). These checks, and any counts of repeated searches, are from calculations in our DFT code, another code. The quickest 26 of 28 steps that were searched afresh in both codes had the same sort of outcome, though in one a search found only a part of the path. Their r²SCAN+rVV10 barriers and other energies differed by a mean 0.018 eV (under 2%), and by at most 0.05 eV but for two reaction energies (0.13 and 0.28 eV), whose searches probably found different products. The other 2 weren't compared. RPBE has no dispersion term, so can put a state that dispersion binds, as it does a large adsorbed molecule, far too high. The methods' agreement is therefore also counted without it."], "members": [{"member": "0, (*N)(*O)₂SiF, bond to *N (a back bond)", "note": "Its own record lists a doubt. The bond may stay as a dative one, so this is an addition across it. In its adsorbed complex a proton is shared or has passed to a base.", "r²SCAN+rVV10": -0.72, "HSE06-D3(BJ)": -0.72, "rev-vdW-DF2": -0.7, "RPBE": -0.32}, {"member": "0, (*N)(*O)₂SiF, bond to *O (a back bond)", "note": "Its own record lists a doubt. In its adsorbed complex a proton is shared or has passed to a base.", "r²SCAN+rVV10": -0.72, "HSE06-D3(BJ)": -0.72, "rev-vdW-DF2": -0.7, "RPBE": -0.32}], "agreement": {"margin": 0.03, "all methods but RPBE": {"on_each_member's_sign": {"agree": 2, "disagree": 0}, "on_each_pair's_order": {"agree": 0, "disagree": 0, "too_close_to_tell": 1}}, "all methods": {"on_each_member's_sign": {"agree": 2, "disagree": 0}, "on_each_pair's_order": {"agree": 0, "disagree": 0, "too_close_to_tell": 1}}, "HSE06-D3(BJ) against r²SCAN+rVV10": {"on_each_member's_sign": {"agree": 2, "disagree": 0}, "on_each_pair's_order": {"agree": 0, "disagree": 0, "too_close_to_tell": 1}, "mean_difference": 0.0, "mean_absolute_difference_as_percent_of_the_mean_size": 0.0, "mean_absolute_difference_in_changes_between_members_as_percent_of_their_mean_size": null}, "rev-vdW-DF2 against r²SCAN+rVV10": {"on_each_member's_sign": {"agree": 2, "disagree": 0}, "on_each_pair's_order": {"agree": 0, "disagree": 0, "too_close_to_tell": 1}, "mean_difference": 0.02, "mean_absolute_difference_as_percent_of_the_mean_size": 2.8, "mean_absolute_difference_in_changes_between_members_as_percent_of_their_mean_size": null}, "RPBE against r²SCAN+rVV10": {"on_each_member's_sign": {"agree": 2, "disagree": 0}, "on_each_pair's_order": {"agree": 0, "disagree": 0, "too_close_to_tell": 1}, "mean_difference": 0.4, "mean_absolute_difference_as_percent_of_the_mean_size": 55.6, "mean_absolute_difference_in_changes_between_members_as_percent_of_their_mean_size": null}}}]}